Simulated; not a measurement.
{"formula": "C30H30N6O4", "space_group": "P-1", "property": "effective masses", "method": {"name": "r²SCAN+rVV10 without spin–orbit coupling or phonons, as the bare bands' conductivity masses, averaged over each edge's carriers at 300 K", "program": "The DFT code and BoltzTraP2 26.3.1"}, "notes": ["A carrier's mass is the harmonic mean over directions.", "The distance to the next band is the least at one k-point, among the states within 0.1 eV of the edge.", "A density-of-states mass gives the effective density of states at 300 K, and can lie under the conductivity mass where a band isn't parabolic.", "Values are capped at 50 mₑ. A heavier mass is only rough, and the interpolation's noise can make it far too light.", "Coordinates of k are in the reciprocal axes of the conventional cell."], "caution": "Some of these results are doubtful; see the notes after them.", "values": {"electron_mass_mₑ": 16, "electron_masses_by_direction_mₑ": {"at 18° from b": 9.6, "at 21° from the normal to the bc plane": 15, "at 4° from the normal to the ab plane": "over 50"}, "electron_density_of_states_mass_mₑ": 7.8, "effective_density_of_conduction_states_at_300_K_per_cm3": 5.5e+20, "conduction_bottom_at": "zone-boundary point k = (0.5, 0, 0)", "distance_to_the_next_conduction_band_eV": 2.26, "hole_mass_mₑ": 5.1, "hole_masses_by_direction_mₑ": {"at 8° from the normal to the ac plane": 2.9, "at 8° from a": 4.2, "normal to the ab plane": "over 50"}, "hole_density_of_states_mass_mₑ": 4.7, "effective_density_of_valence_states_at_300_K_per_cm3": 2.6e+20, "valence_top_at": "zone-boundary point k = (0, 0.5, −0.5)", "distance_to_the_next_valence_band_eV": 0.75}, "structure": {"cell": {"a": 6.784, "b": 7.809, "c": 12.183, "alpha": 89.71, "beta": 83.68, "gamma": 74.69}, "sites": [["C", "2i", 0.0174, 0.0101, 0.4418], ["C", "2i", 0.032, 0.6349, 0.8865], ["C", "2i", 0.0446, 0.8142, 0.6021], ["C", "2i", 0.0773, 0.6198, 0.7622], ["C", "2i", 0.1116, 0.8603, 0.3723], ["C", "2i", 0.1357, 0.6694, 0.5298], ["C", "2i", 0.1673, 0.6937, 0.4166], ["C", "2i", 0.2379, 0.6863, 0.0211], ["C", "2i", 0.3135, 0.0491, 0.8031], ["C", "2i", 0.3537, 0.8121, 0.0566], ["C", "2i", 0.4011, 0.1378, 0.5761], ["C", "2i", 0.4371, 0.1767, 0.468], ["C", "2i", 0.4249, 0.9184, 0.724], ["C", "2i", 0.4623, 0.9593, 0.6123], ["C", "2i", 0.4942, 0.2538, 0.2384], ["H", "2i", -0.0054, 0.5288, 0.7326], ["H", "2i", 0.0631, 0.1053, 0.2366], ["H", "2i", 0.0921, 0.5025, 0.9181], ["H", "2i", 0.134, 0.3219, 0.0885], ["H", "2i", 0.1394, 0.8725, 0.2837], ["H", "2i", 0.1312, 0.6644, 0.0904], ["H", "2i", 0.1329, 0.0343, 0.0519], ["H", "2i", 0.1788, 0.5371, 0.5621], ["H", "2i", 0.2391, 0.5805, 0.3616], ["H", "2i", 0.2423, 0.5602, 0.74], ["H", "2i", 0.3473, 0.5588, -0.0046], ["H", "2i", 0.3247, 0.2425, 0.6365], ["H", "2i", 0.3907, 0.3128, 0.4417], ["H", "2i", 0.447, 0.7476, 0.1201], ["H", "2i", 0.458, 0.8397, 0.9875], ["O", "2i", 0.1283, 0.7573, 0.9306], ["O", "2i", 0.2235, 0.9743, 0.1048], ["N", "2i", 0.0164, 0.7912, 0.7123], ["N", "2i", 0.2223, 0.16, 0.8663], ["N", "2i", 0.4228, 0.3973, 0.2107]], "relaxed_in": "r²SCAN+rVV10", "starting_structure": "a measured one from the Crystallography Open Database"}, "ground_state": {"method": "r²SCAN+rVV10", "program": "dft", "energy_above_hull_meV_per_atom": 257, "magnetic_order": "none"}, "notes_on_the_results": {"notes": ["Electrons, whose edge lies at the zone-boundary point k = (0.5, 0, 0): 9.62 mₑ at 18° from b, 14.8 at 21° from the normal to the bc plane and 73 at 4° from the normal to the ab plane, with a harmonic mean of 16.2. Their density-of-states mass, with all bands and valleys, is 7.82 mₑ. At the edge's own wavevector, the next band lies 2.45 eV higher. Among the states within 0.1 eV of the edge, that vertical distance falls to about 2.26 eV.", "Holes, whose edge lies at the zone-boundary point k = (0, 0.5, −0.5): 2.85 mₑ at 8° from the normal to the ac plane, 4.17 at 8° from a and 1300 normal to the ab plane, with a harmonic mean of 5.07. Their density-of-states mass, with all bands and valleys, is 4.71 mₑ. At the edge's own wavevector, the next band lies 1.00 eV lower. Among the states within 0.1 eV of the edge, that vertical distance falls to about 0.75 eV.", "The gap of these bands, 0.23 eV, is well under HSE06's with spin–orbit coupling, 0.45, so their edges may be other states than the real ones, or have other shapes.", "The remaining notes are on the crystal's structure and ground state.", "Its volume ends 5% smaller than in the measured structure from which it began. The calculation leaves out thermal and zero-point expansion.", "In r²SCAN+rVV10, a gap as narrow as this crystal's is often half the real one, or less."], "on_the_method": {"known_error": "We have no test on crystals of molecules or on bands as narrow as its electrons' and holes', whose masses depend strongly on the functional, and whose real carriers often hop as small polarons."}}, "run_times": {"this_property": ["r²SCAN+rVV10 single point with band energies, 4 runs (70 atoms, 40 k-points): from 32 s (bands at 230 k-points) to 99 s (bands at 320 k-points) on 16 vCPUs, summing to 3.8 min.", "BoltzTraP2, band interpolation and Boltzmann transport (70 atoms, 2 bands, 242 irreducible k-points): 3 s on 4 vCPUs (Intel Xeon).", "Together these used 62 vCPU-minutes."]}}